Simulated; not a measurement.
{"formula": "YHfCoAs2", "space_group": "P6_3mc", "property": "band gap", "method": {"name": "HSE06, without phonons or spin–orbit coupling, but for the values that name the coupling", "program": "dft", "known_error": "In our tests on eight compounds of Cr, Fe, Co or Ni without moments, HSE06's gap was always wider than the measured one, by 0.5 to 2.3 eV, about as much as it lay above plain r²SCAN's."}, "notes": ["If this gap lies between the filled and the empty d levels of Co, HSE06 may overstate it, since in pyrite it sets such levels over 1 eV farther apart than GW does (Zhang and Jiang, 2021, Front. Chem. 9, 747972).", "HSE06's band edges were sought on its k-mesh, at points where the ground state's bands lie at or near their edges, and where its own levels pointed to a narrower gap. So a place that symmetry doesn't fix is usually taken from those bands, and is only rough.", "The change that spin–orbit coupling makes to the gap is from HSE06 made self-consistent with it.", "Coordinates of k are in the reciprocal axes of the conventional cell.", "The remaining notes are on the crystal's structure and ground state.", "r²SCAN puts the magnetic metals Cr, Fe and Co too low in energy beside many of their compounds, so one that has been made can seem unstable, most of all where that element is among its competing phases."], "values": {"band_gap_eV": 0.27, "gap_type": "indirect, but nearly direct", "valence_top_at": "near k = (0.07, 0.02, 0)", "conduction_bottom_at": "near k = (0.07, 0.06, 0)", "least_direct_gap_eV": 0.28, "least_direct_gap_at": "near k = (0.06, 0.06, 0)", "band_gap_with_spin_orbit_eV": 0.24, "gap_type_with_spin_orbit": "indirect", "least_direct_gap_with_spin_orbit_eV": 0.28}, "structure": {"cell": {"a": 4.037, "c": 13.252}, "sites": [["Y", "2b", "1/3", "2/3", 0], ["Hf", "2b", "1/3", "2/3", 0.2605], ["Co", "2a", 0, 0, 0.1797], ["As", "2a", 0, 0, 0.366], ["As", "2b", "1/3", "2/3", 0.6299]], "relaxed_in": "r²SCAN", "starting_structure": "a calculated one, made by putting other elements into a structure from the Materials Project or the Crystallography Open Database and relaxing it with the learned potential PET-OMat"}, "ground_state": {"method": "r²SCAN", "program": "dft", "energy_above_hull_meV_per_atom": 41, "band_gap_eV": 0.14, "band_gap_with_spin_orbit_eV": 0.11, "magnetic_order": "none"}, "notes_on_the_results": {"notes": ["At their nearest, the two edges' k-points lie 0.09 Å⁻¹ apart.", "The coupling changes the ground state's gap by at most a third, and on average narrows its direct gaps by under a third of the least one, so the bands are taken not to be inverted by it."]}, "run_times": {"this_property": ["HSE06 single point with band energies, 3 runs (10 atoms, 98 k-points): from 44 s (bands at 5 k-points) to 73 s (bands at 14 k-points) on 16 vCPUs (AMD EPYC), summing to 3.0 min.", "HSE06+SOC single point with band energies, 3 runs (10 atoms, 98 k-points): from 4.4 min (bands at 4 k-points) to 7.2 min (bands at 14 k-points) on 32 vCPUs (AMD EPYC), summing to 18 min.", "Together these used 11 vCPU-hours."]}}